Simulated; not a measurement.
{"formula": "Na3PtPu3S8", "space_group": "R-3m", "property": "relaxed structure and formation energy", "method": {"name": "r²SCAN", "program": "dft", "known_error": "On compounds of Pa to Cm in our tests, with or without rVV10, it missed over 50 measured formation enthalpies by 0.07 to 0.08 eV per atom and 147 volumes by 2.2% on average."}, "notes": ["A learned potential took the relaxation's first steps, and DFT finished it. No distortion of lower symmetry was looked for, except any that an order of spins or orbitals brings, so the crystal may be unstable against one.", "The values with spin–orbit coupling rest on a further run, with no atom moved and the spins started along c. All the others leave it out. With Pa to Cm we haven't tested the coupling's effect on the formation energy against measurement, and it can differ much between functionals and between programs.", "The hull is built from a list of measured and predicted phases of these elements, in the same method. Most of those were relaxed by a learned potential and then loosely by DFT, which in a few left the potential's cell as it was.", "In our tests the cohesive energies of 22 transition metals missed by 0.4 eV per atom on average, and a compound carries its elements' errors in proportion.", "In our tests the cohesive energies of Th to Cm missed by up to 1 eV per atom.", "The density takes Pu's mass number as 244.", "A label such as S1 counts that element's sites, in the structure's order.", "The formation energy is relative to bcc Na, fcc Pt, distorted δ-Pu (not its usual form, antiferromagnetic in r²SCAN, unlike the real metal) and orthorhombic S₈.", "Our list of phases has no other structure of this formula, so none was compared.", "A partly filled 5f shell has several states in r²SCAN, and a calculation can end in one that is up to 0.1 eV per atom above the lowest, with another gap and another ranking of the magnetic orders.", "The moments on plutonium are the spins alone, without the orbital moment, which opposes the spin and is usually as large or larger. The real moments on plutonium, and their order, may be quite different, or they may vanish. With five 5f electrons plutonium's real moment is about 1 μB at most, and with six it is zero, so a larger spin here doesn't mean a larger real moment.", "Plutonium has no stable isotope, so this crystal is radioactive.", "Its two gaps alone don't show whether spin–orbit coupling has inverted the bands.", "r²SCAN can choose the wrong magnetic order, or give one to a crystal that really has none."], "caution": "Some of these results are doubtful; see the notes after them.", "values": {"formation_energy_eV_per_atom": -1.576, "energy_above_hull_meV_per_atom": 64, "cohesive_energy_eV_per_atom": 4.39, "band_gap_eV": 0.24, "gap_is_direct": false, "least_direct_gap_eV": 0.37, "density_g_per_cm3": 5.75, "volume_Å3_per_atom": 24.12, "magnetic_order": "ferromagnetic", "kind_of_order_is_decided_in_this_method": false, "net_moment_μB_per_formula_unit": 15.0, "formation_energy_with_spin_orbit_eV_per_atom": -1.565, "band_gap_with_spin_orbit_eV": 0.15, "dimensions_of_bonding": 3, "is_polar": false, "nearest_neighbours_Å": {"Pt–S": 2.46, "Pu–S": 2.77, "Na–S": 2.89}, "neighbours": {"Na": "6 S (2 at 2.89 and 4 at 2.90 Å) [NaS₆ octahedron, angles 74 to 106°]", "Pt": "6 S at 2.46 Å [PtS₆ octahedron]", "Pu": "6 S (2 at 2.77 and 4 at 2.80 Å) [PuS₆ octahedron, angles 76 to 104°]", "S1": "3 Pu at 2.77 Å and 3 Na at 2.89 Å", "S2": "1 Pt at 2.46 Å, 2 Pu at 2.80 Å and 2 Na at 2.90 Å"}, "shortest_distances_of_other_pairs_Å": {"Na–Na": 3.96, "Pt–Pu": 3.96, "Pu–Pu": 3.96}, "lowest_mixture_of_other_formulas": [{"formula": "NaPuS2", "space_group": "R-3m", "share_of_atoms": 0.8, "formation_energy_eV_per_atom": -1.938, "structure_is_by_analogy": true}, {"formula": "PtS2", "space_group": "P-3m1", "share_of_atoms": 0.2, "formation_energy_eV_per_atom": -0.45, "structure_is_from": "the Materials Project"}], "energy_above_that_mixture_meV_per_atom": 64}, "structure": {"cell": {"a": 7.923, "c": 19.965}, "sites": [["Na", "9d", 0.5, 0, 0.5], ["Pt", "3a", 0, 0, 0], ["Pu", "9e", 0.5, 0, 0], ["S", "6c", 0, 0, 0.2554], ["S", "18h", 0.1474, 0.8526, 0.0701]], "relaxed_in": "r²SCAN", "before_relaxation": {"source": "a calculated one from the Alexandria database", "space_group": "R-3m", "cell": {"a": 7.848, "c": 20.15}, "sites": [["Na", "9d", 0.5, 0, 0.5], ["Pt", "3a", 0, 0, 0], ["Pu", "9e", 0.5, 0, 0], ["S", "6c", 0, 0, 0.258], ["S", "18h", 0.1509, 0.8491, 0.0699]]}}, "notes_on_the_results": {"notes": ["Through its 6 S, Na shares edges with 4 Na, 2 Pt and 4 Pu, and corners with 6 Pu. Through its 6 S, Pt shares edges with 6 Na and 6 Pu. Through its 6 S, Pu shares edges with 4 Na, 2 Pt and 4 Pu, and corners with 6 Na.", "The magnetic order is undecided, since the lowest states are too close to rank with confidence.", "The gap depends on the order: in r²SCAN and on the same k-points, another state, with opposed spins and no net moment, has a gap that is 0.06 eV wider.", "The band gap runs from the top of the valence bands at the zone-boundary point k = (0.5, 0, 0.5) in the majority spin to the bottom of the conduction bands at the zone-boundary point k = (0, 0.5, 1) in the other. The least direct gap within one spin lies at the zone-boundary point k = (0, 0.5, 1). r²SCAN puts the filled 5f levels of plutonium too high and the empty ones too low, so the real gap may be much wider than r²SCAN's. Here k is in the reciprocal axes of the conventional cell."]}, "run_times": {"relaxation_and_ground_state": ["The learned potential PET-OMat, first guess at the structure, which DFT may not use (15 atoms): 7 s on 4 vCPUs (Intel Xeon).", "r²SCAN single point, 2 runs (15 atoms, spin-polarised): 19 s (4×4×4 k-mesh, light settings) and 20 s (3×3×3 k-mesh) on 4 vCPUs (AMD EPYC).", "r²SCAN single point, 10 runs (spin-polarised): from 12 s to 6.7 min (both of those: 30 atoms, 32 k-points, light settings) on 16 vCPUs, summing to 21 min.", "r²SCAN relaxation (15 atoms, 4×4×4 k-mesh, spin-polarised, 6 steps): 93 s on 16 vCPUs (Intel Xeon).", "r²SCAN single point with band energies, 3 runs (15 atoms, 128 k-points, spin-polarised): from 18 s (bands at 43 k-points) to 64 s (bands at 60 k-points) on 16 vCPUs, summing to 1.7 min.", "r²SCAN single point with band energies (15 atoms, 50 k-points, bands at 9 k-points, spin-polarised): 30 s on 4 vCPUs (AMD EPYC).", "r²SCAN+SOC single point with band energies, 2 runs (15 atoms, 50 k-points): 81 s (bands at 9 k-points) and 5.7 min (with a search for the band edges over many further k-points) on 16 vCPUs.", "Together these used 8.4 vCPU-hours."]}}